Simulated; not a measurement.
{"film": "amorphous Si₂N₂O", "guest": "Sb", "method": "Plane-wave PAW DFT in our DFT code, at Γ, in fixed periodic cells with one added atom of the guest. Many starts were proposed by a learned potential, and r²SCAN found every structure here, with a cutoff of 330 eV, coarse grids and a held total spin. Energies are single points at those structures, with a free spin and the program's search for lower electronic states, in r²SCAN, r²SCAN+rVV10 and PBEsol at 570 eV, and in HSE06 and DD-PBE0 at 510 eV. (The cutoffs are smooth, and the program's warnings quote their upper ends, 10% higher.) Another method may prefer another site, spin or path than r²SCAN's. DD-PBE0 is PBE0 with 1/ε∞ of exact exchange, here 0.3. A full shell with a wide gap was tested for a magnetic state only in r²SCAN. There is no spin–orbit coupling, and no thermal or zero-point term. A cell's highest filled and lowest empty Kohn–Sham levels are given where they lie at the guest, shifted for its images, which can put them outside the gap.", "cells": "The film is modelled by 6 periodic cells, with no surface, which were chosen from 32 for a low energy, a wide gap and few dangling bonds. First the learned potential PET-MAD-S 1.6 quenched 1 from the melt at a median rate of about 60 K/ps, with springs to keep hot anions from pairing; learned NEP potentials quenched 5 from the melt at a median rate of about 4 K/ps and a chosen density, with springs against gas molecules, and the learned PET-MAD-S 1.6 annealed those. r²SCAN, in an earlier build of our DFT code, then aged each by keeping whichever of over 100 local disturbances lowered it, and r²SCAN+rVV10 relaxed it to zero stress. This record uses 3 of them.", "check_against_measurements": "We found no measured energy of solution or charge level to check these against. Ten ions' bonds in silica, two silicate glasses and As₂Se₃ were a mean of 3.7% from those in X-ray absorption, and mostly too long, which missed our mark of 3%. The measured ions have compensating charges nearby, which these lack, and six are in a glass of another composition.", "known_errors": "Cells scatter by a median 0.14 eV, and in 10 trials another seed's first search moved the stablest energy by a mean of 0.15 eV (each about 6% of a typical one), and at worst by 0.65 eV. In cells four times as large, 9 energies at charge +1 moved by a mean of 0.02 eV (about 1%), 16 at +2 by 0.10 eV (2%), and 10 at higher charges by 0.25 eV (5%), and at worst by 0.53 eV. About a tenth of charged sites have a potential that is centred away from the guest, and can be further off. VASP's r²SCAN, at the same structures, differed from 21 energies of solution by a mean of 0.04 eV (1.5%). A search twice as hard found a site over 0.1 eV lower for 16 of 81 charges, and ended that much higher for 3. Real films have rarer and deeper sites, and other defects, than a few small cells do, and their density may differ.", "film_alone": {"atoms_in_a_cell": {"N": 44, "O": 22, "Si": 44}, "density_g_per_cm3": 2.84, "r²SCAN_permittivity_at_Γ_as_a_median_of_three_cells": {"static": 6.3, "optical": 3.3}, "gap_at_Γ_eV": {"r²SCAN": 3.74, "r²SCAN+rVV10": 3.68, "PBEsol": 3.19, "HSE06": 4.68, "DD-PBE0": 5.89}, "flaws_summed_over_these_cells": {"O with 3 bonds": 1, "Si with 5 bonds": 1, "N with 4 bonds": 1, "N with 2 bonds": 1}}, "definitions": "An energy of solution is that of moving one atom from its own crystal (rhombohedral Sb, relaxed in each semilocal method on a dense mesh), or from the vacuum, to the lowest site found in a cell. Any electrons go to or from the middle of that method's gap. A real contact sets another Fermi level, and each eV higher adds the charge × 1 eV, so a negative energy needn't mean that the metal dissolves. A charge is the whole cell's, and needn't be the guest's oxidation state. Its images are corrected by Kumagai and Oba's scheme. Charges from −1 to +3 were tried. A learned potential relaxed over 100 starts in a cell, in its voids and its bonds, and at each charge r²SCAN relaxed the lowest few and some others. In cell 3 r²SCAN also started from low sites found there for Bi. The guest replaces no atom, so a slow reaction with the film could end lower. A charge has values only if r²SCAN leaves no loose electron, hole or spin in the film in at least half of the cells, though the film's own bonds may take up or give a pair of electrons. A level under 0 or over the gap lies in a band. Two of the film's atoms count as bonded up to 0.33 Å over their covalent radii's sum, unless both are Si, Ge, B or P and they share two or more N, O or C neighbours. A bond is listed as broken or made only if their distance also changes by over 0.5 Å, and a metal's contacts with metals, Si or Ge aren't listed.", "stablest_charge_at_mid-gap": {"r²SCAN": "0", "r²SCAN+rVV10": "0", "PBEsol": "+1", "HSE06": "+1", "DD-PBE0": "+1"}, "its_mean_energy_of_solution_eV": {"from_its_crystal": {"r²SCAN": 2.46, "r²SCAN+rVV10": 2.22, "PBEsol": 2.29}, "from_the_free_atom": {"r²SCAN": -0.08, "r²SCAN+rVV10": -0.57, "PBEsol": -0.81, "HSE06": 0.08, "DD-PBE0": 0.04}}, "references'_moments_μB": {"the_free_atom": 3.0}, "mean_charge_levels_over_the_valence_edge_eV": {"r²SCAN": {"+3/+2": -0.05, "+2/+1": 0.34, "+1/0": 1.71, "0/−1": 2.21}, "r²SCAN+rVV10": {"+3/+2": -0.07, "+2/+1": 0.36, "+1/0": 1.71, "0/−1": 2.2}, "PBEsol": {"+3/+2": -0.17, "+2/+1": 0.18, "+1/0": 1.78, "0/−1": 1.89}, "HSE06": {"+3/+2": 0.59, "+2/+1": 0.94, "+1/0": 2.42, "0/−1": 2.88}, "DD-PBE0": {"+3/+2": 1.23, "+2/+1": 1.57, "+1/0": 3.02, "0/−1": 3.56}}, "methods_agree_on": {"the_stablest_charge": false, "the_sign_from_its_crystal": true, "the_sign_from_the_free_atom": false}, "by_charge": {"−1": {"mean_from_its_crystal_eV": {"r²SCAN": 2.81, "r²SCAN+rVV10": 2.57, "PBEsol": 2.78}, "mean_from_the_free_atom_eV": {"r²SCAN": 0.27, "r²SCAN+rVV10": -0.22, "PBEsol": -0.32, "HSE06": 0.7, "DD-PBE0": 0.74}, "r²SCAN_lowest_sites": {"cell 1": {"from_its_crystal_eV": 3.33, "charge_correction_in_that_eV": 0.27, "film's_bonds_changed": {"broken": {"Si–N": 1}}, "neighbours_Å": "N 2.06, Si 2.47, Si 3.00", "guest's_Bader_charge_e": 0.13, "cell's_moment_μB": 0, "highest_filled_level": {"over_the_film's_valence_edge_eV": 2.24, "share_on_the_guest": 0.46}, "atoms_within_3.6_Å_of_the_guest_xyz": "N -1.00 0.91 1.55; Si -0.18 2.29 -0.91; O -1.09 -2.75 -0.38; Si -1.43 -1.95 -1.78; O -0.41 1.79 -2.46; Si -0.45 0.55 3.09; N -0.29 -1.24 -2.91; Si 0.28 0.44 -3.15; Si -2.03 2.15 1.22; N -0.13 -1.13 3.07; Si 2.89 0.89 -1.33; O 1.47 -2.84 -1.07; O 3.23 -0.71 -1.12; Si 0.34 -3.48 -0.09; N -1.45 3.21 -0.08; N 3.02 1.84 0.26"}, "cell 2": {"from_its_crystal_eV": 2.66, "charge_correction_in_that_eV": 0.16, "film's_bonds_changed": {"broken": {"Si–N": 2, "Si–O": 2}, "made": {"Si–N": 1, "Si–O": 1}}, "neighbours_Å": "O 2.30, Si 2.49", "guest's_Bader_charge_e": 0.13, "cell's_moment_μB": 0, "highest_filled_level": {"over_the_film's_valence_edge_eV": 2.47, "share_on_the_guest": 0.6}, "atoms_within_3.6_Å_of_the_guest_xyz": "O 0.98 -1.91 0.81; Si 2.03 0.14 -1.44; N -0.91 2.47 -0.62; N -2.56 -1.32 1.31; Si -2.46 1.68 -1.12; Si -0.63 3.05 1.01; Si 2.67 -1.82 0.57; N -2.92 0.13 -1.61; N 0.55 2.56 2.16; N 1.47 0.06 -3.12; O 2.51 2.36 0.42; N 3.21 -1.03 -0.83; Si 0.03 -3.02 1.77; Si -3.49 -0.77 -0.16"}, "cell 3": {"from_its_crystal_eV": 2.43, "charge_correction_in_that_eV": 0.25, "film's_bonds_changed": {"broken": {"Si–N": 1}}, "neighbours_Å": "N 2.31, Si 2.53, Si 2.53, N 2.65", "guest's_Bader_charge_e": 0.11, "cell's_moment_μB": 0, "highest_filled_level": {"over_the_film's_valence_edge_eV": 0.53, "share_on_the_guest": 0.39}, "lowest_empty_level": {"over_the_film's_valence_edge_eV": 2.88, "share_on_the_guest": 0.44}, "atoms_within_3.6_Å_of_the_guest_xyz": "N 1.81 0.17 -1.43; Si 1.92 -0.76 1.46; Si -0.28 2.49 -0.31; N -1.94 1.78 0.30; Si 1.27 -1.20 -2.34; O 0.92 -2.47 -1.40; N -0.14 2.31 -2.11; Si 1.06 1.23 -2.70; N -0.31 1.88 2.63; O 2.25 -2.24 0.83; N 1.24 -0.62 3.05; Si -1.91 1.87 2.02; N 0.30 -0.21 -3.41; N 1.41 3.14 0.06; Si 3.46 0.31 -0.68; N 3.41 -0.01 1.03"}}}, "0": {"mean_from_its_crystal_eV": {"r²SCAN": 2.46, "r²SCAN+rVV10": 2.22, "PBEsol": 2.48}, "mean_from_the_free_atom_eV": {"r²SCAN": -0.08, "r²SCAN+rVV10": -0.57, "PBEsol": -0.62, "HSE06": 0.16, "DD-PBE0": 0.12}, "r²SCAN_lowest_sites": {"cell 1": {"from_its_crystal_eV": 3.03, "film's_bonds_changed": {"broken": {"Si–N": 1}}, "neighbours_Å": "N 2.02, Si 2.52", "guest's_Bader_charge_e": 0.51, "cell's_moment_μB": 1.0, "guest's_Hirshfeld_moment_μB": 0.6, "highest_filled_level": {"over_the_film's_valence_edge_eV": 1.27, "share_on_the_guest": 0.51}, "lowest_empty_level": {"over_the_film's_valence_edge_eV": 2.63, "share_on_the_guest": 0.51}, "atoms_within_3.6_Å_of_the_guest_xyz": "N -1.32 0.76 1.33; Si -0.41 2.24 -1.08; Si -0.72 0.45 2.89; O -1.28 -2.71 -0.61; O -0.72 1.56 -2.54; N -0.38 -1.22 2.86; N 2.73 1.73 -0.01; Si -2.30 2.07 1.01; Si 2.75 0.82 -1.60; O 2.94 -0.78 -1.31; Si 0.04 0.30 -3.32; N 2.33 -1.09 2.14; O 0.76 1.14 3.08; O 1.24 -2.92 -1.28; Si -1.69 -2.13 -2.07; N -0.52 -1.37 -3.09; Si 1.01 -2.18 2.46; Si 0.11 -3.54 -0.30; N -1.69 3.12 -0.27; N 0.92 3.30 -1.07"}, "cell 2": {"from_its_crystal_eV": 1.92, "film's_bonds_changed": {"broken": {"Si–N": 1, "Si–O": 1}, "made": {"Si–Si": 1}}, "neighbours_Å": "O 2.01, N 2.07, O 2.45", "cell's_moment_μB": 1.0, "guest's_Hirshfeld_moment_μB": 0.68, "highest_filled_level": {"over_the_film's_valence_edge_eV": 1.92, "share_on_the_guest": 0.6}, "lowest_empty_level": {"over_the_film's_valence_edge_eV": 3.47, "share_on_the_guest": 0.57}, "atoms_within_3.6_Å_of_the_guest_xyz": "O 0.14 -0.91 1.78; N 1.98 -0.45 -0.44; O 0.59 0.49 -2.33; N -2.77 0.70 -1.11; Si 2.46 0.33 -1.91; Si -0.33 -2.35 2.31; N -2.74 -0.75 1.73; Si 3.09 -1.05 0.69; N -1.12 3.14 -0.26; O 0.65 -2.22 -2.44; Si 0.70 -0.80 -3.29; Si -3.47 -0.22 0.23; O 2.83 -0.23 2.06; Si -2.60 2.35 -0.73"}, "cell 3": {"from_its_crystal_eV": 2.42, "film's_bonds_changed": {"broken": {"Si–N": 2}, "made": {"Si–N": 1}}, "neighbours_Å": "N 2.05, Si 2.52", "guest's_Bader_charge_e": 0.55, "cell's_moment_μB": 1.0, "guest's_Hirshfeld_moment_μB": 0.68, "highest_filled_level": {"over_the_film's_valence_edge_eV": 0.41, "share_on_the_guest": 0.57}, "lowest_empty_level": {"over_the_film's_valence_edge_eV": 1.9, "share_on_the_guest": 0.6}, "atoms_within_3.6_Å_of_the_guest_xyz": "N 0.29 1.92 0.66; Si -2.37 0.83 0.28; Si -0.17 2.16 2.30; O -0.34 -2.49 -1.97; Si 1.27 3.03 -0.11; N -1.11 0.89 2.97; N -0.65 -3.16 0.75; N 3.14 0.43 -1.07; N -3.02 0.63 -1.31; Si -1.31 -3.04 -0.79; Si 2.65 -0.90 -2.04; O 2.18 -2.32 -1.40; N 1.41 2.65 -1.81; N -3.37 -0.45 0.89; N 1.75 0.12 -3.13"}}}, "+1": {"mean_from_its_crystal_eV": {"r²SCAN": 2.62, "r²SCAN+rVV10": 2.35, "PBEsol": 2.29}, "mean_from_the_free_atom_eV": {"r²SCAN": 0.08, "r²SCAN+rVV10": -0.44, "PBEsol": -0.81, "HSE06": 0.08, "DD-PBE0": 0.04}, "r²SCAN_lowest_sites": {"cell 1": {"from_its_crystal_eV": 3.13, "charge_correction_in_that_eV": 0.25, "film's_bonds_changed": {"broken": {"Si–O": 1}}, "neighbours_Å": "O 1.95, O 2.26, Si 2.60", "guest's_Bader_charge_e": 1.3, "cell's_moment_μB": 0, "highest_filled_level": {"over_the_film's_valence_edge_eV": -0.1, "share_on_the_guest": 0.26}, "lowest_empty_level": {"over_the_film's_valence_edge_eV": 2.93, "share_on_the_guest": 0.51}, "atoms_within_3.6_Å_of_the_guest_xyz": "O 1.14 0.56 1.48; O 0.63 1.93 -0.98; Si -2.30 0.88 0.83; N -2.43 -0.83 0.92; N -2.07 -0.72 -1.86; Si 0.61 1.73 2.48; O 1.32 -2.54 -1.44; Si 1.50 2.83 0.16; Si -2.67 -1.69 -0.61; N -1.42 -2.92 -0.51; Si -2.53 0.88 -2.12; N -3.00 1.50 -0.65; O -0.78 1.22 3.13; O -0.14 -2.82 1.98; Si -0.34 2.78 -2.07"}, "cell 2": {"from_its_crystal_eV": 1.58, "charge_correction_in_that_eV": 0.25, "film's_bonds_changed": {"broken": {"Si–N": 1, "Si–O": 2}, "made": {"Si–Si": 1}}, "neighbours_Å": "O 1.97, N 2.03, O 2.07", "cell's_moment_μB": 0, "lowest_empty_level": {"over_the_film's_valence_edge_eV": 2.91, "share_on_the_guest": 0.45}, "atoms_within_3.6_Å_of_the_guest_xyz": "O -0.23 -1.47 1.29; N 1.82 -0.78 -0.46; O -0.27 -0.18 -2.05; N -1.40 2.75 -0.23; Si 2.52 -0.09 -1.85; N -2.98 0.30 -1.05; O 1.86 2.52 0.80; Si 2.86 -1.46 0.72; N 2.24 1.68 -1.74; O 2.48 -0.66 2.07; Si 0.34 -1.20 -3.13; Si -2.89 1.97 -0.70; Si -0.63 -2.73 2.22"}, "cell 3": {"from_its_crystal_eV": 3.15, "charge_correction_in_that_eV": 0.25, "film's_bonds_changed": {"broken": {"Si–N": 3, "Si–O": 1}, "made": {"Si–N": 2, "Si–O": 1, "Si–Si": 1}}, "neighbours_Å": "N 2.09, N 2.09, N 2.25", "cell's_moment_μB": 0, "lowest_empty_level": {"over_the_film's_valence_edge_eV": 2.15, "share_on_the_guest": 0.29}, "atoms_within_3.6_Å_of_the_guest_xyz": "N -1.10 0.90 -1.52; N 1.11 1.77 0.11; N 1.42 -1.02 -1.41; N -2.67 0.39 0.52; N -0.66 0.73 2.59; Si -2.30 1.64 -0.62; Si 0.98 -0.02 -2.98; Si 0.21 3.16 0.62; Si 3.03 -1.04 -0.55; Si -2.31 0.65 2.19; Si 2.80 1.72 0.45; N -1.48 2.96 0.24; Si -0.47 1.76 -2.87; Si 0.85 -2.42 -2.33; N 0.80 -1.77 2.90; O 1.35 -3.30 0.39"}}}, "+2": {"mean_from_its_crystal_eV": {"r²SCAN": 4.15, "r²SCAN+rVV10": 3.83, "PBEsol": 3.71}, "mean_from_the_free_atom_eV": {"r²SCAN": 1.61, "r²SCAN+rVV10": 1.04, "PBEsol": 0.61, "HSE06": 1.48, "DD-PBE0": 1.41}, "r²SCAN_lowest_sites": {"cell 1": {"from_its_crystal_eV": 4.01, "charge_correction_in_that_eV": 0.88, "film's_bonds_changed": {"broken": {"Si–N": 1, "Si–O": 1}, "made": {"Si–O": 2}}, "neighbours_Å": "N 2.15, O 2.25, O 2.56", "guest's_Bader_charge_e": 1.35, "cell's_moment_μB": 1.0, "guest's_Hirshfeld_moment_μB": 0.72, "highest_filled_level": {"over_the_film's_valence_edge_eV": 0.22, "share_on_the_guest": 0.63}, "lowest_empty_level": {"over_the_film's_valence_edge_eV": 1.88, "share_on_the_guest": 0.63}, "atoms_within_3.6_Å_of_the_guest_xyz": "N 1.20 1.67 0.62; O -1.58 1.15 1.11; O -0.56 2.29 -0.99; O 0.29 -2.31 -1.41; Si 0.26 3.06 0.20; Si 2.73 1.02 1.02; N 3.19 -0.03 -0.28; Si -0.82 1.96 2.40; O 1.89 0.59 -2.76; O -1.20 -2.58 2.01; N -3.05 -0.50 -1.85"}, "cell 2": {"from_its_crystal_eV": 3.64, "charge_correction_in_that_eV": 1.0, "film's_bonds_changed": {"broken": {"Si–O": 1}}, "neighbours_Å": "O 2.00, O 2.33, N 2.64", "guest's_Bader_charge_e": 1.38, "cell's_moment_μB": 1.0, "guest's_Hirshfeld_moment_μB": 0.68, "highest_filled_level": {"over_the_film's_valence_edge_eV": -0.09, "share_on_the_guest": 0.59}, "lowest_empty_level": {"over_the_film's_valence_edge_eV": 1.5, "share_on_the_guest": 0.59}, "atoms_within_3.6_Å_of_the_guest_xyz": "O 0.24 -0.39 -1.94; O 0.66 -1.95 1.08; N -1.15 2.37 -0.17; N -2.94 0.04 -1.07; O 2.11 2.19 0.84; Si 2.39 -1.91 1.00; Si -2.72 1.67 -0.65; N 3.12 -1.12 -0.32; N 2.61 1.37 -1.69; N 0.25 2.33 2.53; Si 0.72 -1.48 -3.04; Si -0.94 2.99 1.47; N -2.68 -1.39 1.76; Si 3.03 -0.35 -1.85; O 2.69 -0.91 2.22"}, "cell 3": {"from_its_crystal_eV": 4.81, "charge_correction_in_that_eV": 0.95, "film's_bonds_changed": {"broken": {"Si–N": 2}, "made": {"Si–N": 2}}, "neighbours_Å": "N 2.07, N 2.36, N 2.41", "guest's_Bader_charge_e": 1.2, "cell's_moment_μB": 1.0, "guest's_Hirshfeld_moment_μB": 0.55, "highest_filled_level": {"over_the_film's_valence_edge_eV": -0.73, "share_on_the_guest": 0.48}, "lowest_empty_level": {"over_the_film's_valence_edge_eV": 0.58, "share_on_the_guest": 0.49}, "atoms_within_3.6_Å_of_the_guest_xyz": "N 0.80 1.86 -0.45; N -0.98 0.76 2.00; N 1.03 -1.02 -1.93; N -2.90 0.33 -0.24; N 0.48 -1.72 2.40; Si 2.64 -1.02 -1.12; Si 2.48 1.77 -0.13; Si -2.63 0.66 1.47; N -1.07 1.12 -2.70; Si -2.37 1.49 -1.44; Si 0.28 0.06 -3.18; Si -0.21 -0.35 3.18; Si -0.12 3.21 0.05; O 2.60 1.22 1.43; N 2.73 -1.59 0.60; Si 1.47 -2.64 1.28; O 1.00 -3.24 -0.15; N -1.76 2.90 -0.47; N 3.06 0.67 -1.40"}}}, "+3": {"mean_from_its_crystal_eV": {"r²SCAN": 6.07, "r²SCAN+rVV10": 5.75, "PBEsol": 5.48}, "mean_from_the_free_atom_eV": {"r²SCAN": 3.53, "r²SCAN+rVV10": 2.96, "PBEsol": 2.38, "HSE06": 3.22, "DD-PBE0": 3.13}, "r²SCAN_lowest_sites": {"cell 1": {"from_its_crystal_eV": 5.68, "charge_correction_in_that_eV": 2.17, "film's_bonds_changed": {"broken": {"Si–N": 1, "Si–O": 1}, "made": {"Si–O": 2}}, "neighbours_Å": "O 2.05, N 2.07, O 2.17", "guest's_Bader_charge_e": 1.97, "cell's_moment_μB": 0, "lowest_empty_level": {"over_the_film's_valence_edge_eV": 0.7, "share_on_the_guest": 0.57}, "atoms_within_3.6_Å_of_the_guest_xyz": "O -0.42 1.91 -0.61; N 1.29 1.28 0.99; O -1.42 0.74 1.46; Si 0.39 2.75 0.66; O 0.39 -2.66 -0.98; O 1.94 0.20 -2.29; Si 2.85 0.64 1.41; Si -0.70 1.56 2.80; N -2.90 -0.85 -1.42; N 3.32 -0.40 0.12; Si -1.38 2.76 -1.71"}, "cell 2": {"from_its_crystal_eV": 5.32, "charge_correction_in_that_eV": 2.23, "film's_bonds_changed": {"broken": {"Si–O": 2}}, "neighbours_Å": "O 1.93, O 1.95", "guest's_Bader_charge_e": 1.96, "cell's_moment_μB": 0, "lowest_empty_level": {"over_the_film's_valence_edge_eV": 0.11, "share_on_the_guest": 0.57}, "atoms_within_3.6_Å_of_the_guest_xyz": "O 0.47 -0.10 -1.87; O 1.06 -1.56 0.50; N -2.57 0.28 -0.93; N -0.94 2.65 -0.08; Si 2.64 -1.58 0.95; Si -2.50 1.96 -0.55; N -2.40 -1.16 1.86; Si 0.99 -1.21 -2.96; Si -3.31 -0.63 0.44; O 2.28 2.45 0.90; O 0.96 -2.64 -2.19; O 2.65 -0.71 2.31; N 3.52 -0.73 -0.19"}, "cell 3": {"from_its_crystal_eV": 7.22, "charge_correction_in_that_eV": 2.36, "film's_bonds_changed": "none", "neighbours_Å": "N 1.99, N 2.10, N 2.64", "guest's_Bader_charge_e": 1.67, "cell's_moment_μB": 0, "lowest_empty_level": {"over_the_film's_valence_edge_eV": -0.53, "share_on_the_guest": 0.44}, "atoms_within_3.6_Å_of_the_guest_xyz": "N -1.99 -0.08 -0.14; N 0.12 1.17 1.74; N 0.95 2.38 -0.62; O -0.87 -1.89 1.80; N 0.62 -2.77 -0.31; Si -2.22 -0.25 -1.85; Si -0.67 2.50 -1.41; N -1.37 1.21 -2.35; Si 0.58 -2.55 1.45; Si 0.94 2.62 1.15; Si 0.73 0.05 3.00; N 1.52 -1.41 2.38; O -1.64 2.72 -0.12; Si 0.00 -2.58 -1.90; N -1.56 -1.82 -2.27; Si -3.23 0.22 1.03"}}}}, "doubts": ["Some of these results are doubtful; see the notes after them."], "notes_on_the_results": {"doubts": ["At charge −1 in cell 2, the guest binds to or undoes a flaw of the cell's own (O with 3 bonds), which may hold some of the charge, and may be rarer in a real film.", "At charge −1 in cell 2, the film ends 0.49 eV lower in r²SCAN once the guest is taken out again, and that gain isn't counted.", "At charge 0 in cell 2, a site that was lower only by the film's own settling was passed over.", "At charge 0 in cell 3, the guest binds to or undoes a flaw of the cell's own (N with 2 bonds), which may hold some of the charge, and may be rarer in a real film.", "At charge +1 in cell 2, the guest binds to or undoes a flaw of the cell's own (Si with 5 bonds), which may hold some of the charge, and may be rarer in a real film.", "At charge +1 in cell 3, the guest binds to or undoes a flaw of the cell's own (N with 2 bonds), which may hold some of the charge, and may be rarer in a real film.", "At charge +1, the cells' sites rank quite differently in PBEsol than in r²SCAN, so the mean there is probably too high, and its levels unsure.", "At charge +2 in cell 2, the guest binds to or undoes a flaw of the cell's own (Si with 5 bonds), which may hold some of the charge, and may be rarer in a real film.", "At charge +2 in cell 3, the guest binds to or undoes a flaw of the cell's own (N with 2 bonds), which may hold some of the charge, and may be rarer in a real film.", "At charge +2, the cells' sites rank quite differently in PBEsol than in r²SCAN, so the mean there is probably too high, and its levels unsure.", "At charge +3 in cell 2, the guest binds to or undoes a flaw of the cell's own (Si with 5 bonds), which may hold some of the charge, and may be rarer in a real film.", "At charge +3 in cell 3, the guest binds to or undoes a flaw of the cell's own (N with 2 bonds), which may hold some of the charge, and may be rarer in a real film.", "At charge +3, the cells' sites rank quite differently in PBEsol than in r²SCAN, so the mean there is probably too high, and its levels unsure."]}, "run_times": ["the guest's starting places, by geometry alone, 3 runs: 34 s each on 4 vCPUs (Intel Xeon).", "relaxations with a learned potential, and not DFT, 30 runs (111 atoms): 5 to 34 s each on one shared H100.", "relaxations at each charge, in r²SCAN at the searches' cutoff, in our DFT code, 3 runs (111 atoms): 3,004 to 3,359 s each on 8 vCPUs (AMD EPYC 9755).", "single points in r²SCAN, then r²SCAN+rVV10, then PBEsol, with the search for lower states, in our DFT code, 18 runs (110 to 111 atoms): 54 to 535 s each on 8 vCPUs (AMD EPYC, AMD EPYC 9755, Intel Xeon).", "single points in HSE06, then DD-PBE0, with the search for lower states, in our DFT code, 3 runs (110 atoms): 12 to 15 s each on one H200.", "relaxations of the film with the guest taken out, in r²SCAN at the searches' cutoff, in our DFT code, 6 runs (110 atoms): 69 to 900 s each on 4 vCPUs (AMD EPYC 9755, Intel Xeon).", "single points in r²SCAN, with the search for lower states, in our DFT code, 5 runs (110 atoms): 47 to 158 s each on 8 vCPUs (AMD EPYC, AMD EPYC 9755, Intel Xeon).", "single points in HSE06, then DD-PBE0, with the search for lower states, in our DFT code, 15 runs (111 atoms): 15 to 45 s each on one H100.", "relaxations at each charge, in r²SCAN at the searches' cutoff, in our DFT code, 6 runs (111 atoms): 69 to 1,296 s each on 4 vCPUs (AMD EPYC 9755, Intel Xeon).", "the free atom in r²SCAN, in our DFT code (1 atoms): 38 s on 8 vCPUs (AMD EPYC).", "the free atom in r²SCAN+rVV10, in our DFT code (1 atoms): 64 s on 8 vCPUs (AMD EPYC).", "the free atom in PBEsol, in our DFT code (1 atoms): 25 s on 8 vCPUs (AMD EPYC).", "the free atom in HSE06, in our DFT code (1 atoms): 30 s on 8 vCPUs (AMD EPYC).", "the free atom in DD-PBE0, in our DFT code (1 atoms): 45 s on 8 vCPUs (AMD EPYC).", "the guest's own crystal, relaxed in r²SCAN, in our DFT code (2 atoms): 23 s on 8 vCPUs (AMD EPYC).", "the guest's own crystal, relaxed in r²SCAN+rVV10, in our DFT code (2 atoms): 21 s on 8 vCPUs (AMD EPYC).", "the guest's own crystal, relaxed in PBEsol, in our DFT code (2 atoms): 15 s on 8 vCPUs (AMD EPYC)."]}